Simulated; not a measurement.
{"formula": "Cu(NH3)2Br", "space_group": "C2/c", "property": "electronic permittivity and Born charges", "method": {"name": "HSE06 perturbation theory, with the ions held, on the structure from r²SCAN+rVV10", "program": "dft", "known_error": "In our tests of HSE06 on 19 crystals without moments, the electronic permittivity was typically 2% from the measured one, and at worst 35% too low, but no tested crystal was molecular or hydrogen-bonded."}, "notes": ["The indices and the reflectance, at normal incidence, hold well below the gap and above the vibrations, and the polarisability is by Clausius and Mossotti's relation. A single permittivity is a mean over directions, and the single index and the reflectance follow from the mean electronic permittivity. The principal indices are listed lowest first, and the birefringence is their spread.", "Tensors have x along a and y in the plane of a and b, and a Born tensor is that of the atom at its site's listed position, with a row for each direction of the field. An element's sites are numbered in the structure's order.", "The structure's stability wasn't tested in HSE06.", "The remaining notes are on the crystal's structure and ground state.", "r²SCAN+rVV10 puts Cu's and Ag's filled d levels too high, so such a compound's gap is typically 0.6 to 1.1 eV too narrow, and can close."], "structure": {"cell": {"a": 6.652, "b": 12.671, "c": 5.655, "beta": 114.31}, "sites": [["Cu", "4a", 0, 0, 0], ["N", "8f", 0.1731, 0.1236, 0.0924], ["H", "8f", 0.0856, 0.1915, 0.0773], ["H", "8f", 0.216, 0.3806, 0.7172], ["H", "8f", 0.2383, 0.3689, 1.0181], ["Br", "4e", 0, 0.3701, 0.25]], "relaxed_in": "r²SCAN+rVV10", "starting_structure": "a measured one from the Crystallography Open Database"}, "values": {"electronic_permittivity": 3.05, "refractive_index": 1.75, "principal_refractive_indices": [1.673, 1.718, 1.844], "birefringence": 0.171, "reflectance_below_the_gap": 0.074, "electronic_polarisability_Å3_per_formula_unit": 10.5, "electronic_permittivity_tensor": [[3.05, 0, -0.19], [0, 2.8, 0], [-0.19, 0, 3.3]], "born_charges_e": [{"site": "Cu", "mean": 0.83, "tensor": [[0.89, -0.02, 0.04], [-0.04, 0.74, 0], [0.04, 0.02, 0.85]]}, {"site": "N", "mean": -0.94, "tensor": [[-0.91, 0.01, 0.17], [0.03, -0.75, -0.09], [0.16, -0.09, -1.14]]}, {"site": "H1", "mean": 0.35, "tensor": [[0.34, -0.11, 0], [-0.19, 0.51, 0.1], [-0.02, 0.13, 0.2]]}, {"site": "H2", "mean": 0.42, "tensor": [[0.2, 0, 0.12], [0.01, 0.23, 0.03], [0.05, -0.12, 0.82]]}, {"site": "H3", "mean": 0.41, "tensor": [[0.63, -0.06, -0.34], [0.03, 0.2, 0.02], [-0.26, 0.11, 0.4]]}, {"site": "Br", "mean": -1.31, "tensor": [[-1.41, 0, 0.06], [0, -1.12, 0], [0.09, 0, -1.41]]}]}, "ground_state": {"method": "r²SCAN+rVV10", "program": "dft", "energy_above_hull_meV_per_atom": 21, "magnetic_order": "none"}, "run_times": {"this_property": ["HSE06 single point (20 atoms, 24 k-points): 18 s on 16 vCPUs (Intel Xeon).", "HSE06 DFPT permittivity and Born charges with their ground state (20 atoms, 24 k-points, further k-points of its own for the field's response): 89 s on 16 vCPUs (Intel Xeon).", "Together these used 29 vCPU-minutes."]}}